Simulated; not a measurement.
{"formula": "Fe5Ge3", "space_group": "C2/c", "property": "orbital make-up of the electronic states", "method": {"name": "r²SCAN, with Löwdin's projections of the states", "program": "our DFT code", "known_error": "In our tests on 61 crystals, our DFT code and VASP agreed within 0.05 eV on a centre and 1 point on a share nine times in ten, but another choice of orbitals often changes a share by 10 to 60% of itself, and typically moves a centre by 0.1 eV, or by 0.3 for an early metal's d and 0.7 for a metal's p."}, "notes": ["Our DFT code projects the states on free atoms' orbitals, made orthogonal by Löwdin's method, and our own script averages over energy, so counts and shares are approximate.", "A shell's centre is the mean energy of the middle 80% of its filled states, over all its element's atoms, and its marks are the means around their 10% and 90% points. Its count includes its share of the bonds, so a formally empty shell has one too.", "Energies are from the Fermi level, and states are counted down to −12 eV, or −17 for Ge 4s and Ge 4p. A shell may have gaps between its marks, so its centre is a mean and needn't be a level. Weight in a distant band can pull a mark far out, and the centre too.", "Densities of states are of both spins, and are converged to about 5%, except beside narrow peaks and in dips. Those at the Fermi level are averaged over about 0.1 eV, so beside a steep edge they take in its tail.", "The rest of the states lies in shells that aren't named, such as most elements' outer s, or in no orbital, as between the atoms. Most metals' empty p shells aren't projected on, so their neighbours' counts and shares take in part of that weight.", "The remaining notes are on the crystal's structure and ground state.", "r²SCAN puts the magnetic metals Cr, Fe and Co too low in energy beside many of their compounds, so one that has been made can seem unstable, most of all where that element is among its competing phases.", "r²SCAN can give a metal moments that are too large, or that the real one lacks, and can choose the wrong order."], "caution": "The crystal's structure or ground state is in some doubt; see the notes after the results.", "structure": {"cell": {"a": 10.78, "b": 6.905, "c": 6.425, "beta": 119.07}, "sites": [["Fe", "4c", 0.25, 0.25, 0], ["Fe", "8f", 0.0886, 0.2316, 0.1744], ["Fe", "8f", 0.1763, 0.0929, 0.5856], ["Ge", "4e", 0, 0.8925, 0.25], ["Ge", "8f", 0.1378, 0.4399, 0.548]], "relaxed_in": "r²SCAN", "starting_structure": "a guess, made by putting other elements into another crystal's structure, and relaxing or resizing it with learned potentials"}, "values": {"filled_shells": {"Fe 3d": {"electrons_per_atom": 6.8, "centre_eV": -2.86, "lower_mark_eV": -5.0, "upper_mark_eV": -0.9}, "Ge 4s": {"electrons_per_atom": 1.5, "centre_eV": -9.57, "lower_mark_eV": -11.7, "upper_mark_eV": -4.0}, "Ge 4p": {"electrons_per_atom": 3.1, "centre_eV": -4.26, "lower_mark_eV": -7.5, "upper_mark_eV": -1.3}}, "states_at_the_fermi_level_per_eV_per_atom": 0.5, "mean_states_per_eV_per_atom_in_ranges_from_the_fermi_level": {"−1.5 to 0 eV": 0.66, "−0.3 to 0 eV": 0.44, "0 to 0.3 eV": 0.53, "0 to 1.5 eV": 0.75}, "shares_at_the_fermi_level_percent": {"Fe 3d": 74, "Ge 4p": 17, "Ge 4s": 4, "the rest": 6}, "states_at_the_fermi_level_per_eV_per_atom_of_its_element": {"Fe 3d": 0.59, "Ge 4s": 0.052, "Ge 4p": 0.22}}, "ground_state": {"method": "r²SCAN", "program": "our DFT code", "energy_above_hull_meV_per_atom": 60, "magnetic_order": "ferromagnetic"}, "notes_on_the_results": {"notes": ["Within 1.5 eV of the Fermi level the density of states, per eV and atom and averaged over about 0.1 eV, is highest (1.17) at the upper end of that range. Within 1.5 eV of the Fermi level it is lowest (0.42) at −0.20 eV.", "The remaining notes are on the crystal's structure and ground state.", "Learned potentials relaxed some other structures of this formula and put them higher, and DFT didn't calculate them, so one may still be lower."]}, "run_times": {"this_property": ["Our DFT code, r²SCAN single point with density of states (16 atoms, 7×7×7 k-mesh, 12×12×12 k-mesh for the density of states, spin-polarised): 3.5 min on 16 vCPUs (AMD EPYC)."]}}